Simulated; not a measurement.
{"formula": "C8H20Cl3NPd", "space_group": "C2/m", "property": "Bader charges", "method": {"name": "r²SCAN+rVV10, with Bader's analysis of the density", "program": "our DFT code", "known_error": "In our tests on over 100 crystals, our DFT code's and VASP's mean charges of an element differed by 0.01 e in the median, and by about 0.3 e at most, in perchlorates, where our DFT code's match a calculation with all the electrons."}, "notes": ["Sites are numbered by element in the order of the structure's list, and are given only where an element's atoms differ by 0.05 e or more.", "A Bader charge is not an oxidation state: in a salt it's usually smaller, and in an alloy it also counts how the atoms share the space.", "Our own script averages the atoms' charges, and gives any maximum of the density on a bond between two like atoms of a non-metal or metalloid to those atoms."], "caution": "The crystal's structure or ground state is in some doubt; see the notes after the results.", "structure": {"cell": {"a": 14.985, "b": 12.067, "c": 8.554, "beta": 121.55}, "sites": [["N", "4i", 0.247, 0, 0.3004], ["H", "4i", 0.1312, 0, 0.8302], ["H", "4i", 0.1993, 0, 0.6552], ["H", "8j", 0.1148, 0.0731, 0.0774], ["H", "8j", 0.1277, 0.4048, 0.5006], ["H", "8j", 0.1367, 0.0727, 0.3483], ["H", "8j", 0.1367, 0.4119, 0.7135], ["H", "8j", 0.1759, 0.2256, 0.6454], ["H", "8j", 0.1974, 0.4268, 0.3375], ["H", "8j", 0.217, 0.2226, 0.1484], ["H", "8j", 0.2117, 0.2245, 0.3496], ["H", "8j", 0.2532, 0.4264, 0.0199], ["Pd", "4g", 0, 0.3587, 0], ["C", "4i", 0.1626, 0, 0.0988], ["C", "4i", 0.1874, 0, 0.3992], ["C", "4i", 0.2012, 0, 0.9676], ["C", "4i", 0.2532, 0, 0.6059], ["C", "8j", 0.182, 0.3997, 0.6484], ["C", "8j", 0.2369, 0.289, 0.7032], ["Cl", "4i", 0.4781, 0, 0.1626], ["Cl", "8j", 0.0158, 0.2306, 0.8181]], "relaxed_in": "r²SCAN+rVV10", "starting_structure": "a measured one from the Crystallography Open Database"}, "values": {"mean_charges_e": {"N": -0.99, "H": 0.05, "Pd": 0.66, "C": 0.11, "Cl": -0.5}, "charges_of_unlike_sites_e": {"H1": 0.03, "H2": 0.03, "H3": 0.08, "H4": 0.07, "H5": 0.07, "H6": 0.07, "H7": 0.04, "H8": 0.03, "H9": 0.04, "H10": 0.03, "H11": 0.03, "C1": 0.24, "C2": 0.23, "C3": -0.02, "C4": -0.02, "C5": 0.24, "C6": -0.03, "Cl1": -0.43, "Cl2": -0.54}, "mean_basin_volumes_Å3": {"N": 7.3, "H": 6.2, "Pd": 19.8, "C": 8.7, "Cl": 30.3}}, "ground_state": {"method": "r²SCAN+rVV10", "program": "our DFT code", "energy_above_hull_meV_per_atom": 72, "magnetic_order": "none"}, "notes_on_the_results": {"notes": ["The basins leave out 5% of the cell, where the density is under 0.001 electrons per bohr³.", "The remaining notes are on the crystal's structure and ground state.", "Its volume ends 5% smaller than in the measured structure from which it began. The calculation leaves out thermal and zero-point expansion.", "In our tests on crystals of molecules, so narrow a gap in r²SCAN+rVV10 was typically 25 to 40% narrower than HSE06's."]}, "run_times": {"this_property": ["Our DFT code, r²SCAN+rVV10 single point with Bader charges (66 atoms, 75 k-points): 34 s on 16 vCPUs (Intel Xeon)."]}}